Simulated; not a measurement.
{"formula": "TiSn3O8", "space_group": "Immm", "property": "point defect", "of": {"defect": "O vacancy", "site": ["O", "8m", 0.2392, 0, 0.1906]}, "method": {"name": "DD-RSH-CAM supercell at one k-point, with the atoms relaxed from where r²SCAN left them after a search in PBEsol, and corrected for its size, with r²SCAN's changes of energy in a larger supercell of 252 atoms", "program": "VASP 6.6.1, with our DFT code for the band gap and the permittivities, and pydefect 0.10.1 for the correction", "known_error": "Seven anion vacancies' levels were 0.2 eV from measured ones on average; those tests had no larger supercell and no relaxation in the hybrid."}, "notes": ["An element's sites are numbered in the order in which the structure lists them.", "The remaining notes are on the crystal's structure and ground state.", "The gap in r²SCAN is typically 20 to 30% too narrow, by our tests."], "caution": "Some of these results are doubtful; see the notes after them.", "values": {"host_band_gap_eV": 4.91, "stable_charges": [2, 0], "further_charges_may_be_stable": true, "transition_levels": [{"charges": "+2/0", "above_valence_band_eV": 3.56, "below_conduction_band_eV": 1.36}]}, "structure": {"cell": {"a": 6.291, "b": 6.669, "c": 6.681}, "sites": [["Ti", "2a", 0, 0, 0], ["Sn", "2b", 0, 0.5, 0.5], ["Sn", "4f", 0.2492, 0.5, 0], ["O", "4g", 0, 0.2997, 0], ["O", "4h", 0, 0.1964, 0.5], ["O", "8m", 0.2392, 0, 0.1906]], "relaxed_in": "r²SCAN", "starting_structure": "an ordered model of a disordered alloy, made by putting other elements into a structure from the Materials Project or the Crystallography Open Database and relaxing it with the learned potential PET-OMat"}, "ground_state": {"method": "r²SCAN", "program": "our DFT code", "energy_above_hull_meV_per_atom": 28, "magnetic_order": "none"}, "notes_on_the_results": {"notes": ["Charges from +2 to 0 were calculated, in a supercell of 96 atoms whose images lie 11.3 Å apart. There, at one mean-value k-point, away from Γ, VASP relaxed 22 defect structures with PBEsol, and then, with r²SCAN, the best at each charge that the defect held. A relaxation stops, often at its first step in the second functional, once it is predicted to gain under 4 meV more in the first or 8 meV in the second, and that gain is counted. One that runs out of steps may have up to 50 meV left. The size correction (after Kumagai and Oba) uses a static permittivity of 19 to 23 by axis. Each of three sites of O had its own search through the charges. The numbers here are for the site O3, on which the defect costs least in r²SCAN, to within 0.1 eV, in mid-gap.", "VASP then relaxed the perfect cell and three of the defect's structures in DD-RSH-CAM, on the same lattice. The perfect cell's atoms moved by up to 0.01 Å, which gained 0.03 eV, and the defect's structures were given the same moves beforehand. The valence-band top is the perfect cell's highest level, moved by r²SCAN's step from its k-point to the true top. The gap of 4.91 eV is DD-RSH-CAM's by our DFT code on r²SCAN's structure, plus the 0.02 eV by which relaxing widened it at the cell's k-point. These values leave out spin–orbit coupling, which hardly changes the ground state's gap. DD-RSH-CAM's share of exact exchange falls from 100% at short range to 22% at long range, which is the inverse of the crystal's electronic permittivity, and is half way between at 0.3 Å. Where a band edge is made of d levels whose shell isn't full, DD-RSH-CAM's gap can be far too wide: by 1 to 3 eV in the monoxides from MnO to NiO (Liu et al., 2020, J. Phys.: Condens. Matter 32, 015502). In our tests it is 0.7 eV too wide in TiO₂, whose shell is empty, and in LiCoO₂, whose cobalt has no moment, it is 6.5 eV where HSE06 gives 4.2.", "With r²SCAN, VASP also relaxed the states that are stable or nearly so in a larger supercell, of 252 atoms whose images lie 14.8 Å apart, and corrected them likewise. That changed their energies by −0.10 eV at +2, −0.03 eV at +1 and +0.02 eV at 0. DD-RSH-CAM wasn't run in that cell, and its energies at those charges are given the same changes.", "As the Fermi level rises through the gap, the defect's charge goes from +2 to 0. (+2/0) lies 3.56 eV above the valence-band top and 1.36 eV below the conduction-band bottom. It takes more than one electron at once (negative U), and there the charge +1 lies 0.17 eV higher.", "Counting from the valence-band top, the study from r²SCAN's energies, in HSE06's gap of 3.8 eV, has (+2/0) at 2.55 eV. That puts (+2/0) 1.21 eV below HSE06's conduction-band bottom.", "At a charge of +2, its nearest Ti (at first 1.97 Å away) moves about 0.3 Å outwards, and its 2 nearest Sn (at first 2.07 Å away) move about 0.25 Å outwards. At a charge of 0, its nearest Ti (at first 1.97 Å away) moves about 0.3 Å outwards, and its 2 nearest Sn (at first 2.07 Å away) move about 0.2 Å inwards.", "The defect's own relaxation in DD-RSH-CAM gained 0.05 eV at +2, 0.05 eV at +1 and 0.04 eV at 0.", "The following capture's numbers are only for information, and aren't settled, since one of its two states isn't counted as stable. At a charge of 0 the defect can capture a hole from the valence-band top, which frees 3.38 eV. The atoms then move, by 4.8 amu^½ Å in mass-weighted distance, and give 1.49 eV to phonons, so the emission peaks at 1.89 eV. Of that relaxation, 0.35 eV is the correction for the cell's size, mostly for the ions' polarisation beyond it. The motion and its forces are only those within the cell. By the forces that set off that motion, the phonons' mean energy is 48 meV, and so the Huang–Rhys factor is 31. That makes the band 0.63 eV wide at half its height in the cold, and 0.74 eV at 300 K. The two states' parabolas cross 0.60 eV up, which is the classical barrier to capture without light. Any error in DD-RSH-CAM's gap passes into these energies. This capture is at the level (+1/0), 3.38 eV above the valence-band top and 1.53 eV below the conduction-band bottom. That isn't among the levels above, since the state at a charge of +1 misses being stable by 0.17 eV where it comes nearest. In that state, with one unpaired electron, its nearest Ti (at first 1.97 Å away) moves about 0.3 Å outwards, and its 2 nearest Sn (at first 2.07 Å away) move about 0.05 Å outwards.", "No run was made at a negative charge, since the search stops where PBEsol shows no level of the defect's own for more electrons, so such a state isn't ruled out.", "The levels on the other sites are only for information, and are from r²SCAN's energies in the first supercell, counted from HSE06's valence-band top. On O1 it costs 0.16 eV more in mid-gap, and has (+2/0) at 2.33 eV. On O2 it costs 0.53 eV more in mid-gap, and has (+2/0) at 2.21 eV; (0/−1) at 3.47 eV; (−1/−2) at 3.74 eV. Another site is within 0.1 eV of the cheapest somewhere in the gap, and its donor, acceptor and deepest levels may differ from the reported site's by over 0.25 eV, so the real crystal may have both sites' levels."]}, "run_times": {"this_property": ["Our DFT code, r²SCAN DFPT permittivity and Born charges with their ground state (12 atoms, 108 k-points, further k-points of its own for the field's response): 11 s on 16 vCPUs (AMD EPYC).", "Our DFT code, RPA@r²SCAN dielectric matrix at one q-point with its ground state (12 atoms, 4 k-points, 1,258 empty bands, 150 eV screening cutoff): 16 s on 16 vCPUs (AMD EPYC).", "Our DFT code, DD-RSH-CAM single point (12 atoms, 4×4×4 k-mesh): 15 s on 16 vCPUs (AMD EPYC).", "Our DFT code, DD-RSH-CAM's screened stand-in single point with band energies (12 atoms, 4×4×4 k-mesh, bands at 1 k-point): 26 s on 16 vCPUs (AMD EPYC).", "Our DFT code, r²SCAN single point (12 atoms, 4×4×4 k-mesh): 6 s on 4 vCPUs (Intel Xeon Platinum 8375C).", "Our DFT code, HSE06 single point with band energies (12 atoms, 4×4×4 k-mesh, bands at 1 k-point): 25 s on 16 vCPUs (Intel Xeon).", "Our DFT code, r²SCAN single point with band energies (12 atoms, 5×5×5 k-mesh, bands at 4 k-points): 8 s on 4 vCPUs (Intel Xeon 6975P-C).", "Our DFT code, r²SCAN DFPT Γ-point phonons, permittivity and Born charges with their ground state (12 atoms, 108 k-points, further k-points of its own for the field's response): 29 s on 16 vCPUs (Intel Xeon).", "pydefect, finite-size charge corrections, 30 runs: 2 to 3 s each on 4 vCPUs (AMD EPYC), summing to 62 s.", "Its runs, timed or not, include those on the perfect crystal, and the semilocal search for the defect's structures."]}}